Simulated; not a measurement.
{"formula": "SrYSe2", "space_group": "R-3m", "property": "Bader charges", "method": {"name": "r²SCAN+rVV10, with Bader's analysis of the density", "program": "our DFT code", "known_error": "In our tests on over 100 crystals, our DFT code's and VASP's mean charges of an element differed by 0.01 e in the median, and by about 0.3 e at most, in perchlorates, where our DFT code's match a calculation with all the electrons."}, "notes": ["A Bader charge is not an oxidation state: in a salt it's usually smaller, and in an alloy it also counts how the atoms share the space.", "Our own script averages the atoms' charges, and gives any maximum of the density on a bond between two like atoms of a non-metal or metalloid to those atoms.", "Electrons between the atoms, as in an electride, count as an atom's unless the density has a maximum there."], "values": {"mean_charges_e": {"Sr": 1.4, "Y": 1.77, "Se": -1.59}, "mean_basin_volumes_Å3": {"Sr": 18.9, "Y": 16.4, "Se": 35.2}}, "structure": {"cell": {"a": 4.175, "c": 21}, "sites": [["Sr", "3a", 0, 0, 0], ["Y", "3b", 0, 0, 0.5], ["Se", "6c", 0, 0, 0.2439]], "relaxed_in": "r²SCAN+rVV10", "starting_structure": "a calculated one from the Alexandria database"}, "ground_state": {"method": "r²SCAN+rVV10", "program": "our DFT code", "energy_above_hull_meV_per_atom": 24, "magnetic_order": "none"}, "run_times": {"this_property": ["Our DFT code, r²SCAN+rVV10 single point with Bader charges (4 atoms, 2,048 k-points): 36 s on 4 vCPUs (Intel Xeon)."]}}